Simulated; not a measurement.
{"material": "monolayer SnS on Sn(101)", "family": "contacts to monolayer semiconductors", "design": {"channel": "SnS", "contact": "Sn", "face": "(101)"}, "system": "monolayer SnS on Sn(101)", "channel": "SnS", "contact": "Sn", "contact_structure": "white tin", "contact_face": "(101)", "method": "One unstrained sheet on a slab of the contact, relaxed in r²SCAN+rVV10 by our DFT code, with 0.1 eV of Gaussian smearing, from a structure that the learned potential PET-MAD had chosen and relaxed. The free sheet's HSE06 band edges, with spin–orbit shifts from r²SCAN in VASP, are placed by the electrostatic potential at the sheet's innermost atoms. The values are the cells' weighted mean.", "check_against_measurements": {"summary": "Against published spectra of 18 monolayers on clean conductors (such as those of Bruix et al.), hole barriers were 0.20 eV off (root mean square, and 0.64 at worst), and the change from one channel to another 0.13 eV off, while three monolayer transistors' electron barriers (Xing et al. and Liu et al.) were 0.16 to 0.63 eV under the calculated ones. The change from one contact to another is much less sure: in those spectra it was 0.23 eV off, no better than predicting no change (0.20), and in devices, mostly of thicker flakes that were calculated as one sheet, it was 0.34 eV off against 0.42, a gain that rests on one laboratory's series, with only 5 of 14 large calculated changes measured at half their size or more. One more measured contact gave no result, as its relaxation didn't settle. A later comparison, with one spectrum each of MoSSe, WSSe, PtTe₂, phosphorene, arsenene and PbI₂ (such as that of Sakano et al.), was worse: their hole barriers were 0.38 eV off (0.73 for phosphorene), and a change of channel 0.41 eV, against 0.73 for predicting none. Beyond those, only the dichalcogenides of Mo and W, PtSe₂, InSe and GaSe were compared. The other properties, the metallic compounds and most of the other contacts weren't.", "properties": {"electron barrier": {"bar": "missed, with an error of 0.23 eV in a change of contact in spectra, against 0.20 for predicting no change, though it met the bar in devices and, over all the spectra, for a change of channel", "least_change_taken_as_resolved": "0.45 eV"}, "hole barrier": {"bar": "missed, with an error of 0.23 eV in a change of contact in spectra, against 0.20 for predicting no change, though it met the bar in devices and, over all the spectra, for a change of channel", "least_change_taken_as_resolved": "0.45 eV"}}, "failed": {"a barrier's change between two contacts, against spectra": "an error in a change of 0.23 eV, against a bar of 0.40 and 0.20 for predicting no change, though it beat that against devices"}}, "limits": "This is an ideal, clean and static contact to an undoped sheet, unlike a metal that is evaporated straight onto one. The free sheet's edges are moved rigidly, which leaves out the contact's screening of the gap and the mixing of their states. Barriers read from transistors can be far lower. Only pure Fe, Co and Ni have spin, and no charge density wave is looked for, though a contact's free top layer can relax into one. The sheet can shift one thin slab's work function by up to about 0.3 eV.", "definitions": "The electron barrier is the sheet's conduction edge less the Fermi level, and the hole barrier the Fermi level less its valence edge. The spacing is between the two facing planes of atoms. The work of separation parts the two without letting either relax.", "free_sheet": {"structure": "puckered", "lattice_A": [3.959, 4.351], "ionisation_energy_eV": 5.134, "electron_affinity_eV": 2.996}, "values": {"electron_barrier_eV": 0.922, "hole_barrier_eV": 1.216, "work_function_of_slab_underside_eV": 4.198, "vacuum_level_change_on_adding_sheet_eV": -0.173, "rigid_work_of_separation_J_per_m2": 0.475, "spacing_between_outer_planes_A": 3.075}, "cells": [{"contact_thickness": "8 planes", "contact_strains": [0.0148, -0.0194], "area_A2": 155.03, "weight": 0.5, "values": {"electron_barrier_eV": 0.93, "hole_barrier_eV": 1.208, "work_function_of_slab_underside_eV": 4.159, "vacuum_level_change_on_adding_sheet_eV": -0.135, "rigid_work_of_separation_J_per_m2": 0.461, "spacing_between_outer_planes_A": 3.062}, "largest_force_eV_per_A": 0.017, "structure_from_learned_potential": {"cell_A": [[11.878, 0.0, 0.0], [0.0, 13.052, 0.0], [0.0, 0.0, 28.669]], "symbols": ["Sn", "Sn", "S", "S", "Sn", "Sn", "S", "S", "Sn", "Sn", "S", "S", "Sn", "Sn", "S", "S", "Sn", "Sn", "S", "S", "Sn", "Sn", "S", "S", "Sn", "Sn", "S", "S", "Sn", "Sn", "S", "S", "Sn", "Sn", "S", "S", "Sn", "Sn", "Sn", "Sn", "Sn", "Sn", "Sn", "Sn", "Sn", "Sn", "Sn", "Sn", "Sn", "Sn", "Sn", "Sn", "Sn", "Sn", "Sn", "Sn", "Sn", "Sn", "Sn", "Sn", "Sn", "Sn", "Sn", "Sn", "Sn", "Sn", "Sn", "Sn", "Sn", "Sn", "Sn", "Sn", "Sn", "Sn", "Sn", "Sn", "Sn", "Sn", "Sn", "Sn", "Sn", "Sn", "Sn", "Sn", "Sn", "Sn", "Sn", "Sn", "Sn", "Sn", "Sn", "Sn", "Sn", "Sn", "Sn", "Sn", "Sn", "Sn", "Sn", "Sn"], "positions_A": [[11.857, 12.796, 18.794], [13.85, 15.01, 21.669], [11.856, 13.262, 21.321], [13.83, 15.37, 19.104], [11.856, 17.11, 18.683], [13.825, 19.356, 21.616], [11.855, 17.598, 21.243], [13.843, 19.749, 19.044], [11.857, 21.488, 18.632], [13.819, 23.693, 21.641], [11.855, 21.947, 21.208], [13.824, 24.113, 19.077], [15.807, 12.836, 18.68], [17.79, 15.009, 21.598], [15.817, 13.248, 21.257], [17.794, 15.387, 19.017], [15.806, 17.159, 18.678], [17.791, 19.34, 21.616], [15.812, 17.602, 21.253], [17.794, 19.758, 19.024], [15.803, 21.53, 18.715], [17.791, 23.741, 21.596], [15.812, 21.96, 21.262], [17.794, 24.097, 19.023], [19.784, 12.838, 18.681], [21.732, 15.01, 21.668], [19.77, 13.247, 21.258], [21.759, 15.368, 19.104], [19.785, 17.159, 18.678], [21.757, 19.356, 21.616], [19.777, 17.601, 21.253], [21.746, 19.749, 19.044], [19.789, 21.528, 18.712], [21.763, 23.694, 21.638], [19.777, 21.961, 21.259], [21.766, 24.115, 19.074], [-0.008, -0.163, 15.7], [5.933, -0.132, 15.583], [2.971, 3.101, 15.628], [-0.009, 6.393, 15.626], [8.89, 3.106, 15.631], [5.929, 6.382, 15.66], [2.994, 9.649, 15.721], [8.865, 9.647, 15.721], [5.931, 3.398, 15.275], [-0.007, 3.375, 15.344], [8.906, 6.657, 15.288], [5.93, 9.915, 15.269], [2.956, 6.658, 15.286], [-0.008, 9.873, 15.41], [8.915, 0.096, 15.36], [2.952, 0.094, 15.367], [11.877, 1.478, 12.944], [5.938, 1.478, 12.944], [2.968, 4.741, 12.944], [11.877, 8.004, 12.944], [8.907, 4.741, 12.944], [5.938, 8.004, 12.944], [2.968, 11.267, 12.944], [8.907, 11.267, 12.944], [5.938, 5.112, 12.651], [11.877, 5.112, 12.651], [8.908, 8.374, 12.651], [5.938, 11.637, 12.651], [2.969, 8.374, 12.651], [11.877, 11.637, 12.651], [8.908, 1.848, 12.651], [2.969, 1.848, 12.651], [11.876, 2.957, 10.065], [5.937, 2.957, 10.065], [2.967, 6.22, 10.065], [11.876, 9.483, 10.065], [8.906, 6.22, 10.065], [5.937, 9.483, 10.065], [2.967, 12.746, 10.065], [8.906, 12.746, 10.065], [5.937, 6.59, 9.688], [11.876, 6.59, 9.688], [8.906, 9.853, 9.688], [5.937, 0.064, 9.688], [2.968, 9.853, 9.688], [11.876, 0.064, 9.688], [8.906, 3.327, 9.688], [2.968, 3.327, 9.688], [11.875, 4.435, 7.398], [5.936, 4.435, 7.398], [2.966, 7.698, 7.398], [11.875, 10.961, 7.398], [8.905, 7.698, 7.398], [5.936, 10.961, 7.398], [2.966, 1.172, 7.398], [8.905, 1.172, 7.398], [5.936, 8.068, 7.0], [11.875, 8.068, 7.0], [8.905, 11.331, 7.0], [5.936, 1.542, 7.0], [2.966, 11.331, 7.0], [11.875, 1.542, 7.0], [8.905, 4.805, 7.0], [2.966, 4.805, 7.0]]}, "structure_after_dft": {"cell_A": [[11.878, 0.0, 0.0], [0.0, 13.052, 0.0], [0.0, 0.0, 28.669]], "symbols": ["Sn", "Sn", "S", "S", "Sn", "Sn", "S", "S", "Sn", "Sn", "S", "S", "Sn", "Sn", "S", "S", "Sn", "Sn", "S", "S", "Sn", "Sn", "S", "S", "Sn", "Sn", "S", "S", "Sn", "Sn", "S", "S", "Sn", "Sn", "S", "S", "Sn", "Sn", "Sn", "Sn", "Sn", "Sn", "Sn", "Sn", "Sn", "Sn", "Sn", "Sn", "Sn", "Sn", "Sn", "Sn", "Sn", "Sn", "Sn", "Sn", "Sn", "Sn", "Sn", "Sn", "Sn", "Sn", "Sn", "Sn", "Sn", "Sn", "Sn", "Sn", "Sn", "Sn", "Sn", "Sn", "Sn", "Sn", "Sn", "Sn", "Sn", "Sn", "Sn", "Sn", "Sn", "Sn", "Sn", "Sn", "Sn", "Sn", "Sn", "Sn", "Sn", "Sn", "Sn", "Sn", "Sn", "Sn", "Sn", "Sn", "Sn", "Sn", "Sn", "Sn"], "positions_A": [[11.854, 12.819, 18.803], [13.856, 15.005, 21.662], [11.854, 13.257, 21.339], [13.829, 15.375, 19.101], [11.854, 17.128, 18.726], [13.836, 19.352, 21.608], [11.855, 17.599, 21.284], [13.839, 19.746, 19.04], [11.855, 21.485, 18.624], [13.822, 23.672, 21.628], [11.854, 21.928, 21.203], [13.815, 24.117, 19.073], [15.804, 12.831, 18.703], [17.793, 15.019, 21.57], [15.82, 13.248, 21.272], [17.793, 15.398, 18.986], [15.795, 17.162, 18.656], [17.794, 19.319, 21.595], [15.814, 17.592, 21.236], [17.793, 19.745, 19.012], [15.81, 21.529, 18.709], [17.794, 23.711, 21.604], [15.812, 21.944, 21.264], [17.793, 24.101, 19.04], [19.78, 12.835, 18.702], [21.731, 15.004, 21.663], [19.766, 13.248, 21.272], [21.758, 15.375, 19.102], [19.792, 17.163, 18.658], [21.751, 19.352, 21.607], [19.773, 17.592, 21.237], [21.749, 19.745, 19.039], [19.777, 21.528, 18.705], [21.764, 23.672, 21.624], [19.774, 21.944, 21.261], [21.771, 24.118, 19.068], [-0.002, -0.104, 15.663], [5.941, -0.156, 15.56], [2.982, 3.049, 15.604], [0.002, 6.389, 15.599], [8.895, 3.06, 15.608], [5.937, 6.408, 15.688], [2.971, 9.719, 15.687], [8.906, 9.709, 15.681], [5.937, 3.468, 15.291], [0.001, 3.406, 15.358], [8.917, 6.732, 15.3], [5.939, 9.927, 15.329], [2.961, 6.74, 15.293], [-0.001, 9.99, 15.342], [8.904, 0.11, 15.375], [2.973, 0.099, 15.388], [11.877, 1.478, 12.962], [5.938, 1.478, 12.962], [2.968, 4.741, 12.962], [11.877, 8.004, 12.962], [8.907, 4.741, 12.962], [5.938, 8.004, 12.962], [2.968, 11.267, 12.962], [8.907, 11.267, 12.962], [5.938, 5.112, 12.616], [11.877, 5.112, 12.616], [8.908, 8.374, 12.616], [5.938, 11.637, 12.616], [2.969, 8.374, 12.616], [11.877, 11.637, 12.616], [8.908, 1.848, 12.616], [2.969, 1.848, 12.616], [11.876, 2.957, 10.088], [5.937, 2.957, 10.088], [2.967, 6.22, 10.088], [11.876, 9.483, 10.088], [8.906, 6.22, 10.088], [5.937, 9.483, 10.088], [2.967, 12.746, 10.088], [8.906, 12.746, 10.088], [5.937, 6.59, 9.691], [11.876, 6.59, 9.691], [8.906, 9.853, 9.691], [5.937, 0.064, 9.691], [2.968, 9.853, 9.691], [11.876, 0.064, 9.691], [8.906, 3.327, 9.691], [2.968, 3.327, 9.691], [11.875, 4.435, 7.388], [5.936, 4.435, 7.388], [2.966, 7.698, 7.388], [11.875, 10.961, 7.388], [8.905, 7.698, 7.388], [5.936, 10.961, 7.388], [2.966, 1.172, 7.388], [8.905, 1.172, 7.388], [5.936, 8.068, 7.029], [11.875, 8.068, 7.029], [8.905, 11.331, 7.029], [5.936, 1.542, 7.029], [2.966, 11.331, 7.029], [11.875, 1.542, 7.029], [8.905, 4.805, 7.029], [2.966, 4.805, 7.029]]}}, {"contact_thickness": "10 planes", "contact_strains": [0.0148, -0.0194], "area_A2": 155.03, "weight": 0.5, "values": {"electron_barrier_eV": 0.914, "hole_barrier_eV": 1.224, "work_function_of_slab_underside_eV": 4.237, "vacuum_level_change_on_adding_sheet_eV": -0.212, "rigid_work_of_separation_J_per_m2": 0.489, "spacing_between_outer_planes_A": 3.087}, "largest_force_eV_per_A": 0.021, "structure_from_learned_potential": {"cell_A": [[11.878, 0.0, 0.0], [0.0, 13.052, 0.0], [0.0, 0.0, 31.505]], "symbols": ["Sn", "Sn", "S", "S", "Sn", "Sn", "S", "S", "Sn", "Sn", "S", "S", "Sn", "Sn", "S", "S", "Sn", "Sn", "S", "S", "Sn", "Sn", "S", "S", "Sn", "Sn", "S", "S", "Sn", "Sn", "S", "S", "Sn", "Sn", "S", "S", "Sn", "Sn", "Sn", "Sn", "Sn", "Sn", "Sn", "Sn", "Sn", "Sn", "Sn", "Sn", "Sn", "Sn", "Sn", "Sn", "Sn", "Sn", "Sn", "Sn", "Sn", "Sn", "Sn", "Sn", "Sn", "Sn", "Sn", "Sn", "Sn", "Sn", "Sn", "Sn", "Sn", "Sn", "Sn", "Sn", "Sn", "Sn", "Sn", "Sn", "Sn", "Sn", "Sn", "Sn", "Sn", "Sn", "Sn", "Sn", "Sn", "Sn", "Sn", "Sn", "Sn", "Sn", "Sn", "Sn", "Sn", "Sn", "Sn", "Sn", "Sn", "Sn", "Sn", "Sn", "Sn", "Sn", "Sn", "Sn", "Sn", "Sn", "Sn", "Sn", "Sn", "Sn", "Sn", "Sn", "Sn", "Sn", "Sn", "Sn"], "positions_A": [[10.113, 0.335, 21.492], [12.089, 2.522, 24.4], [10.114, 0.751, 24.069], [12.086, 2.874, 21.811], [10.111, 4.658, 21.44], [12.085, 6.84, 24.394], [10.112, 5.106, 24.017], [12.092, 7.303, 21.8], [10.076, 9.064, 21.526], [12.073, 11.243, 24.435], [10.101, 9.463, 24.08], [12.094, 11.569, 21.858], [14.082, 0.297, 21.503], [16.027, 2.514, 24.456], [14.066, 0.75, 24.074], [16.057, 2.877, 21.882], [14.072, 4.633, 21.428], [16.037, 6.84, 24.44], [14.063, 5.1, 24.013], [16.039, 7.277, 21.875], [14.085, 9.034, 21.585], [16.061, 11.214, 24.505], [14.071, 9.471, 24.107], [16.06, 11.582, 21.946], [18.023, 0.274, 21.573], [20.02, 2.512, 24.448], [18.027, 0.765, 24.109], [19.999, 2.885, 21.864], [18.022, 4.632, 21.484], [20.006, 6.861, 24.417], [18.025, 5.106, 24.034], [19.997, 7.272, 21.849], [18.017, 9.028, 21.524], [20.001, 11.217, 24.469], [18.029, 9.459, 24.095], [20.0, 11.595, 21.899], [-0.041, -0.018, 18.485], [5.945, -0.181, 18.478], [2.979, 3.164, 18.465], [-0.0, 6.441, 18.532], [8.88, 3.217, 18.51], [5.921, 6.508, 18.611], [2.884, 9.763, 18.655], [8.98, 9.724, 18.545], [5.925, 3.527, 18.032], [-0.0, 3.462, 18.093], [8.899, 6.75, 18.088], [5.938, 9.86, 18.364], [2.96, 6.806, 18.057], [0.001, 10.046, 18.017], [8.872, 0.232, 18.076], [2.975, 0.153, 18.198], [11.877, 1.478, 15.816], [5.938, 1.478, 15.816], [2.968, 4.741, 15.816], [11.877, 8.004, 15.816], [8.907, 4.741, 15.816], [5.938, 8.004, 15.816], [2.968, 11.267, 15.816], [8.907, 11.267, 15.816], [5.938, 5.112, 15.394], [11.877, 5.112, 15.394], [8.908, 8.374, 15.394], [5.938, 11.637, 15.394], [2.969, 8.374, 15.394], [11.877, 11.637, 15.394], [8.908, 1.848, 15.394], [2.969, 1.848, 15.394], [11.876, 2.957, 13.084], [5.937, 2.957, 13.084], [2.967, 6.22, 13.084], [11.876, 9.483, 13.084], [8.906, 6.22, 13.084], [5.937, 9.483, 13.084], [2.967, 12.746, 13.084], [8.906, 12.746, 13.084], [5.937, 6.59, 12.486], [11.876, 6.59, 12.486], [8.906, 9.853, 12.486], [5.937, 0.064, 12.486], [2.968, 9.853, 12.486], [11.876, 0.064, 12.486], [8.906, 3.327, 12.486], [2.968, 3.327, 12.486], [11.875, 4.435, 10.184], [5.936, 4.435, 10.184], [2.966, 7.698, 10.184], [11.875, 10.961, 10.184], [8.905, 7.698, 10.184], [5.936, 10.961, 10.184], [2.966, 1.172, 10.184], [8.905, 1.172, 10.184], [5.936, 8.068, 9.695], [11.875, 8.068, 9.695], [8.905, 11.331, 9.695], [5.936, 1.542, 9.695], [2.966, 11.331, 9.695], [11.875, 1.542, 9.695], [8.905, 4.805, 9.695], [2.966, 4.805, 9.695], [11.873, 5.914, 7.488], [5.934, 5.914, 7.488], [2.965, 9.177, 7.488], [11.873, 12.44, 7.488], [8.904, 9.177, 7.488], [5.934, 12.44, 7.488], [2.965, 2.651, 7.488], [8.904, 2.651, 7.488], [5.935, 9.547, 7.0], [11.874, 9.547, 7.0], [8.904, 12.81, 7.0], [5.935, 3.021, 7.0], [2.965, 12.81, 7.0], [11.874, 3.021, 7.0], [8.904, 6.284, 7.0], [2.965, 6.284, 7.0]]}, "structure_after_dft": {"cell_A": [[11.878, 0.0, 0.0], [0.0, 13.052, 0.0], [0.0, 0.0, 31.505]], "symbols": ["Sn", "Sn", "S", "S", "Sn", "Sn", "S", "S", "Sn", "Sn", "S", "S", "Sn", "Sn", "S", "S", "Sn", "Sn", "S", "S", "Sn", "Sn", "S", "S", "Sn", "Sn", "S", "S", "Sn", "Sn", "S", "S", "Sn", "Sn", "S", "S", "Sn", "Sn", "Sn", "Sn", "Sn", "Sn", "Sn", "Sn", "Sn", "Sn", "Sn", "Sn", "Sn", "Sn", "Sn", "Sn", "Sn", "Sn", "Sn", "Sn", "Sn", "Sn", "Sn", "Sn", "Sn", "Sn", "Sn", "Sn", "Sn", "Sn", "Sn", "Sn", "Sn", "Sn", "Sn", "Sn", "Sn", "Sn", "Sn", "Sn", "Sn", "Sn", "Sn", "Sn", "Sn", "Sn", "Sn", "Sn", "Sn", "Sn", "Sn", "Sn", "Sn", "Sn", "Sn", "Sn", "Sn", "Sn", "Sn", "Sn", "Sn", "Sn", "Sn", "Sn", "Sn", "Sn", "Sn", "Sn", "Sn", "Sn", "Sn", "Sn", "Sn", "Sn", "Sn", "Sn", "Sn", "Sn", "Sn", "Sn"], "positions_A": [[10.196, 0.449, 21.522], [12.172, 2.62, 24.461], [10.197, 0.872, 24.102], [12.169, 2.995, 21.882], [10.198, 4.785, 21.479], [12.16, 6.949, 24.371], [10.176, 5.219, 24.054], [12.164, 7.411, 21.795], [10.147, 9.171, 21.501], [12.14, 11.315, 24.471], [10.171, 9.559, 24.072], [12.169, 11.691, 21.904], [14.131, 0.42, 21.551], [16.121, 2.618, 24.429], [14.141, 0.86, 24.13], [16.132, 2.987, 21.853], [14.149, 4.726, 21.405], [16.109, 6.935, 24.44], [14.139, 5.21, 23.967], [16.118, 7.412, 21.891], [14.147, 9.154, 21.606], [16.131, 11.34, 24.517], [14.145, 9.579, 24.141], [16.123, 11.711, 21.956], [18.083, 0.395, 21.501], [20.088, 2.61, 24.435], [18.108, 0.87, 24.064], [20.09, 3.006, 21.851], [18.106, 4.757, 21.495], [20.078, 6.962, 24.433], [18.098, 5.206, 24.046], [20.059, 7.388, 21.868], [18.094, 9.168, 21.592], [20.084, 11.329, 24.448], [18.1, 9.574, 24.166], [20.074, 11.719, 21.873], [-0.084, -0.026, 18.553], [5.982, -0.373, 18.318], [3.014, 2.856, 18.264], [0.042, 6.135, 18.284], [8.815, 3.191, 18.547], [5.864, 6.487, 18.566], [2.89, 9.763, 18.613], [8.98, 9.43, 18.292], [5.892, 3.531, 18.018], [0.019, 3.12, 18.396], [8.91, 6.434, 18.325], [5.969, 9.683, 18.416], [2.93, 6.818, 18.037], [-0.014, 10.079, 18.002], [8.868, 0.255, 18.026], [2.979, -0.146, 18.366], [11.877, 1.478, 15.844], [5.938, 1.478, 15.844], [2.968, 4.741, 15.844], [11.877, 8.004, 15.844], [8.907, 4.741, 15.844], [5.938, 8.004, 15.844], [2.968, 11.267, 15.844], [8.907, 11.267, 15.844], [5.938, 5.112, 15.294], [11.877, 5.112, 15.294], [8.908, 8.374, 15.294], [5.938, 11.637, 15.294], [2.969, 8.374, 15.294], [11.877, 11.637, 15.294], [8.908, 1.848, 15.294], [2.969, 1.848, 15.294], [11.876, 2.957, 13.055], [5.937, 2.957, 13.055], [2.967, 6.22, 13.055], [11.876, 9.483, 13.055], [8.906, 6.22, 13.055], [5.937, 9.483, 13.055], [2.967, 12.746, 13.055], [8.906, 12.746, 13.055], [5.937, 6.59, 12.504], [11.876, 6.59, 12.504], [8.906, 9.853, 12.504], [5.937, 0.064, 12.504], [2.968, 9.853, 12.504], [11.876, 0.064, 12.504], [8.906, 3.327, 12.504], [2.968, 3.327, 12.504], [11.875, 4.435, 10.269], [5.936, 4.435, 10.269], [2.966, 7.698, 10.269], [11.875, 10.961, 10.269], [8.905, 7.698, 10.269], [5.936, 10.961, 10.269], [2.966, 1.172, 10.269], [8.905, 1.172, 10.269], [5.936, 8.068, 9.65], [11.875, 8.068, 9.65], [8.905, 11.331, 9.65], [5.936, 1.542, 9.65], [2.966, 11.331, 9.65], [11.875, 1.542, 9.65], [8.905, 4.805, 9.65], [2.966, 4.805, 9.65], [11.873, 5.914, 7.523], [5.934, 5.914, 7.523], [2.965, 9.177, 7.523], [11.873, 12.44, 7.523], [8.904, 9.177, 7.523], [5.934, 12.44, 7.523], [2.965, 2.651, 7.523], [8.904, 2.651, 7.523], [5.935, 9.547, 7.004], [11.874, 9.547, 7.004], [8.904, 12.81, 7.004], [5.935, 3.021, 7.004], [2.965, 12.81, 7.004], [11.874, 3.021, 7.004], [8.904, 6.284, 7.004], [2.965, 6.284, 7.004]]}}], "run_times": ["starting structure from the learned potential PET-MAD, 2 runs (100 to 116 atoms): 33 to 48 s each on 16 vCPUs (AMD EPYC).", "r²SCAN+rVV10 relaxation in our DFT code, 2 runs (100 to 116 atoms): 377 to 1,697 s each on 60 vCPUs (AMD EPYC, Intel Xeon).", "r²SCAN+rVV10 single point in our DFT code, 2 runs (100 to 116 atoms): 101 to 196 s each on 60 vCPUs (AMD EPYC, Intel Xeon).", "r²SCAN+rVV10 single points on the whole and its two parts in our DFT code (100 atoms): 143 s on 60 vCPUs (AMD EPYC).", "r²SCAN+rVV10 single points on the whole and its two parts in our DFT code (116 atoms): 257 s on 60 vCPUs (Intel Xeon)."]}